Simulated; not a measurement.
{"formula": "Gd6OsO12", "space_group": "R-3", "property": "relaxed structure and formation energy", "method": {"name": "r²SCAN", "program": "dft", "known_error": "On oxides and halides in our tests, it missed measured formation enthalpies by 0.07 eV per atom and volumes by 1% on average. Its competing phases and elements may have used any of our builds. Put on one zero, their energies agreed within 0.13 meV per atom in nine of ten, but about one magnetic run in fifty ended in another state."}, "notes": ["A learned potential took the relaxation's first steps, and DFT finished it. No distortion of lower symmetry was looked for, except any that an order of spins or orbitals brings, so the crystal may be unstable against one.", "The values with spin–orbit coupling rest on a further run, with no atom moved and the spins started along c. All the others leave it out.", "The hull is built from a list of measured and predicted phases of these elements, in the same method. Most of those were relaxed by a learned potential and then loosely by DFT, which in a few left the potential's cell as it was.", "In our tests the cohesive energies of 22 transition metals missed by 0.4 eV per atom on average, and a compound carries its elements' errors in proportion.", "A label such as O1 counts that element's sites, in the structure's order.", "The formation energy is relative to ferromagnetic hcp Gd, hcp Os and O₂ molecules.", "Our list of phases has no other structure of this formula, so none was compared.", "The magnetic orders were compared without spin–orbit coupling, which is strong on Os, and can change which is lowest.", "r²SCAN can choose the wrong magnetic order, or give one to a crystal that really has none."], "caution": "Some of these results are doubtful; see the notes after them.", "structure": {"cell": {"a": 9.894, "c": 9.461}, "sites": [["Gd", "18f", 0.0445, 0.2556, 0.6452], ["Os", "3a", 0, 0, 0], ["O", "18f", 0.0343, 0.2246, 0.4017], ["O", "18f", 0.0405, 0.1826, 0.8906]], "relaxed_in": "r²SCAN", "before_relaxation": {"source": "a guess, made by putting other elements into another crystal's structure, and relaxing or resizing it with learned potentials", "space_group": "R-3", "cell": {"a": 9.897, "c": 9.455}, "sites": [["Gd", "18f", 0.0447, 0.2556, 0.6462], ["Os", "3a", 0, 0, 0], ["O", "18f", 0.0345, 0.2241, 0.4018], ["O", "18f", 0.0396, 0.1841, 0.8902]]}}, "values": {"formation_energy_eV_per_atom": -3.222, "energy_above_hull_meV_per_atom": 0, "cohesive_energy_eV_per_atom": 6.71, "band_gap_eV": 0.24, "gap_is_direct": false, "least_direct_gap_eV": 0.25, "density_g_per_cm3": 8.23, "volume_Å3_per_atom": 14.07, "magnetic_order": "ferrimagnetic", "kind_of_order_is_decided_in_this_method": false, "net_moment_μB_per_formula_unit": 16.0, "formation_energy_with_spin_orbit_eV_per_atom": -3.224, "band_gap_with_spin_orbit_eV": 0.27, "dimensions_of_bonding": 3, "is_polar": false, "nearest_neighbours_Å": {"Os–O": 1.94, "Gd–O": 2.22}, "neighbours": {"Gd": "7 O at 2.22 to 2.67 Å", "Os": "6 O at 1.94 Å [OsO₆ octahedron, angles 86 to 94°]", "O1": "4 Gd at 2.22 to 2.32 Å", "O2": "1 Os at 1.94 Å and 3 Gd (1 at 2.43, 1 at 2.47 and 1 at 2.67 Å)"}, "shortest_distances_of_other_pairs_Å": {"Gd–Gd": 3.61, "Gd–Os": 3.62}, "lowest_mixture_of_other_formulas": [{"formula": "Gd2O3", "space_group": "Ia-3", "share_of_atoms": 0.526, "formation_energy_eV_per_atom": -3.722, "structure_is_from": "the Materials Project"}, {"formula": "Gd2OsO6", "space_group": "P2_12_12_1", "share_of_atoms": 0.474, "formation_energy_eV_per_atom": -2.622, "structure_is_by_analogy": true}], "energy_above_that_mixture_meV_per_atom": -21}, "notes_on_the_results": {"notes": ["Through its 7 O, Gd shares edges with 8 Gd and 1 Os, and corners with 2 Gd and 1 Os. Through its 6 O, Os shares edges with 6 Gd, and corners with 6 Gd.", "The relaxed crystal is itself among the listed phases, one built by analogy with a form of Sm₆OsO₁₂.", "The magnetic order is undecided, since the lowest states are too close to rank with confidence.", "The gap depends on the order: in r²SCAN and on the same k-points, another state, with opposed spins and no net moment, has a gap that is 0.10 eV wider.", "In its magnetic order, a distortion strains the crystal by up to 0.7% and shifts atoms by up to 0.04 Å, which is averaged out in the structure that is given. Before that averaging, 1/3 of Gd has 7 O at 2.22 to 2.72 Å, 1/3 has 7 O at 2.23 to 2.62 Å and 1/3 has 7 O at 2.22 to 2.67 Å; Os has 6 O (4 at 1.92 and 2 at 1.99 Å).", "The band gap is indirect, from a point near k = (0.56, 0.04, 0.24) to the zone-boundary point k = (0.5, 0, 0.5). At their nearest, the two edges' k-points lie 0.18 Å⁻¹ apart. Both edges of the gap belong to the majority spin. The least direct gap within one spin lies at the zone-boundary point k = (0.5, 0, 0.5). Here k is in the reciprocal axes of the conventional cell.", "Spin–orbit coupling changes the gap by at most a third, and on average narrows the direct gaps by under a third of the least one, so the bands are taken not to be inverted by it.", "Without a U, the gap in r²SCAN of a compound with moments on an open d shell can be several times too narrow."]}, "run_times": {"relaxation_and_ground_state": ["The learned potential PET-OMat, first guess at the structure, which DFT may not use (19 atoms): 10 s on 4 vCPUs (AMD EPYC).", "r²SCAN single point (19 atoms, 54 k-points, spin-polarised): 44 s on 4 vCPUs (Intel Xeon).", "r²SCAN single point, 31 runs (spin-polarised): from 6 s (19 atoms, 100 k-points, light settings) to 4.9 min (38 atoms, 216 k-points) on 16 vCPUs, summing to 24 min.", "r²SCAN relaxation, 7 runs (spin-polarised): from 24 s (19 atoms, 160 k-points, 6 steps) to 2.5 min (19 atoms, 160 k-points, 10 steps) on 16 vCPUs, summing to 12 min.", "r²SCAN single point with band energies, 4 runs (19 atoms, spin-polarised): from 22 s (48 k-points, bands at 18 k-points) to 2.1 min (432 k-points, bands at 246 k-points) on 16 vCPUs, summing to 5.2 min.", "r²SCAN+SOC single point with band energies, 2 runs (19 atoms, 48 k-points): 44 s (bands at 18 k-points) and 45 s (with a search for the band edges over many further k-points) on 16 vCPUs (AMD EPYC).", "Together these used 12 vCPU-hours."]}}